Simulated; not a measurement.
{"formula": "Ca2GeSiN4", "space_group": "I-4", "property": "point defect", "of": {"defect": "Si on Ge's site"}, "method": {"name": "HSE06 supercell at one k-point, with the atoms held where r²SCAN left them after a search in PBEsol, and corrected for its size", "program": "VASP 6.6.1, with our DFT code for the band gap and the permittivities, and pydefect 0.10.1 for the correction"}, "notes": ["Charges from +2 to −2 were calculated, in a supercell of 64 atoms whose images lie 10.3 Å apart. There, at one mean-value k-point, away from Γ, VASP relaxed 14 defect structures with PBEsol, and then, with r²SCAN, the best at each charge that the defect held. A relaxation stops, often at its first step in the second functional, once it is predicted to gain under 4 meV more in the first or 8 meV in the second, and that gain is counted. One that runs out of steps may have up to 50 meV left. The size correction (after Kumagai and Oba) uses a static permittivity of 11 to 21 by axis.", "An electron that might trap itself beside it wasn't sought.", "The remaining notes are on the crystal's structure and ground state.", "The gap in r²SCAN is typically 20 to 30% too narrow, by our tests."], "caution": "Some of these results are doubtful; see the notes after them.", "values": {"stable_charges": null, "transition_levels": null}, "structure": {"cell": {"a": 5.327, "c": 7.068}, "sites": [["Ca", "2a", 0, 0, 0], ["Ca", "2c", 0, 0.5, 0.25], ["Ge", "2b", 0, 0, 0.5], ["Si", "2d", 0, 0.5, 0.75], ["N", "8g", 0.1591, 0.2599, 0.6295]], "relaxed_in": "r²SCAN", "starting_structure": "a calculated one from the Open Quantum Materials Database"}, "ground_state": {"method": "r²SCAN", "program": "our DFT code", "energy_above_hull_meV_per_atom": 16, "magnetic_order": "none"}, "notes_on_the_results": {"notes": ["VASP then ran HSE06 on four of the defect's structures and on the perfect cell, with the atoms held. Those are the states that were stable in r²SCAN or might become so, and the hybrid hasn't tested any other charge. The valence-band top is the perfect cell's highest level, moved by r²SCAN's step from its k-point to the true top, and the gap of 5.0 eV is HSE06's by our DFT code.", "Its levels in HSE06 aren't settled, since the study in r²SCAN, with self-interaction taken out, traps a hole on it, and the hybrid binds it less than that study does, and by under 0.6 eV if at all, on a structure from that study.", "Counting from the valence-band top, the study from r²SCAN's energies, in the same gap, has (+1/0) at 0.36 eV; (0/−2) at 4.19 eV. That study's energy at a charge of +1 isn't plain r²SCAN's, whose self-interaction tends to spread a carrier. The trapped hole's energy is taken from its orbital, as calculated in the same structure without that carrier. Not all of that study's levels are settled.", "These further numbers aren't settled. By HSE06's own states, at +1, 0, −1 and −2, (+1/0) lies 0.10 eV above the valence-band top, and (0/−2) lies 0.75 eV below the conduction-band bottom.", "The remaining notes are on the crystal's structure and ground state.", "The crystal lies 16 meV per atom above another structure of this formula, one from our own calculations in space group Pc."], "on_the_method": {"known_error": "This sort of defect wasn't checked systematically, but donors' levels deeper than 0.1 eV were 0.3 eV from measured ones on average, and anion vacancies' 0.5 eV."}}, "run_times": {"this_property": ["Our DFT code, r²SCAN single point (8 atoms, 108 k-points): 5 s on 4 vCPUs (AMD EPYC).", "Our DFT code, HSE06 single point with band energies (8 atoms, 4×4×4 k-mesh, bands at 2 k-points): 15 s on 16 vCPUs (AMD EPYC).", "Our DFT code, r²SCAN single point with band energies (8 atoms, 6×6×6 k-mesh, bands at 4 k-points): 7 s on 4 vCPUs (AMD EPYC).", "Our DFT code, r²SCAN DFPT Γ-point phonons, permittivity and Born charges with their ground state (8 atoms, 108 k-points, further k-points of its own for the field's response): 13 s on 16 vCPUs (AMD EPYC).", "pydefect, finite-size charge corrections, 20 runs: 2 to 3 s each on 4 vCPUs, summing to 41 s.", "Its runs, timed or not, include those on the perfect crystal, and the semilocal search for the defect's structures."]}}